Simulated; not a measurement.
{"subject": "Diffusion of one Ru adatom on Cu(111) with Sn in a quarter of its top layer", "series": ["Adatoms on Cu(111) with Sn in a quarter of its top layer, in which the adatom changes", "Ru adatoms on Cu(111), with a solute in a quarter of its top layer, in which the solute changes"], "substrate": "The cell has Cu₆₀Sn₄ and one adatom, in 10.07 × 10.07 Å at 60°, and is 21.7 Å high. It was cut from the fcc crystal (a = 3.561 Å in r²SCAN+rVV10), with close-packed rows along x, and its lowest 32 atoms are held. The added element's arrangement is a chosen model, p(2×2), and wasn't compared with others, such as mixed, clustered or misfitted ones. The clean slab was relaxed in each semilocal method, also from one random shake, which found nothing lower by over 0.02 eV. No other reconstruction was tried, whatever the real face does.", "method": {"r²SCAN+rVV10": "Plane-wave PAW in the DFT code, with a cutoff of 450 eV (the middle of a smooth one), 3 × 3 k-points centred on Γ, Gaussian smearing of 0.15 eV extrapolated to zero, and a dipole correction. Spin is collinear, with a free moment. Each site and saddle is converged to 0.03 eV/Å on DFT's own forces, and each saddle's DFT curvature along its path is negative or nearly zero, unless a doubt says otherwise. Forces had an SCF tolerance of 1e-6 eV an atom, which is looser than the default. Each energy had the default, and the program's search for lower electronic states.", "PBEsol": "Converged in the same way at its own lattice constant (+0.1%), with a cutoff of 420 eV. Its points began at r²SCAN+rVV10's, and it had no search of its own for other sites or paths.", "RPBE": "Converged in the same way at its own lattice constant (+3.2%), with a cutoff of 420 eV. Its points began at r²SCAN+rVV10's, and it had no search of its own for other sites or paths.", "search": "The learned potential PET-MAD-S v1.6.0, corrected to this case's 32 r²SCAN+rVV10 points, proposed the structures. From 10 unlike places it found 2 sites and traced 1 path between sites, and 5 exchanges with one surface atom, of which DFT followed the lowest if it came within about 0.6 eV of the hops. Every energy here is DFT's, but which sites a saddle joins, and the stability of each point in other directions, rest on that corrected potential.", "left_out": "The energies have no zero-point or thermal part, and no spin–orbit coupling. The cell is neutral, and the surface has no defects but those named."}, "known_errors": ["No measurement on a strained, capped, alloyed or partly covered metal was compared. Against 87 measured barriers on flat faces, mostly of metals, r²SCAN+rVV10's median error is 26% (0.08 eV), more often too high than too low, which misses our mark of 20%. Between cases that share an adatom or a substrate and differ by over 0.1 eV, it has the right order in 169 of 186 pairs, with a mean error of 47% of the mean difference. The measurements have errors too, and those of different laboratories sometimes differ severalfold. On the 67 that all three have, the median errors are 25% in r²SCAN+rVV10, 26% in PBEsol and 19% in RPBE.", "Against 26 measured adsorption energies of metal atoms, nearly all on metals, r²SCAN+rVV10's median error is 26% (0.53 eV; always guessing the measured median gives 15%), and it binds too strongly in 21. That misses our mark of 10%.", "A harder search from other starts, begun on another potential, was made for 24 random cases of this sort. It changed none of 31 barriers by over 0.03 eV, and 2 more had a value in only one of the searches. Rearranged structures are only met by chance, and it met one over 0.1 eV below the usual search's lowest in 1 of those cases. In one its lowest site was 1.6 eV (20%) higher.", "In 15 random cases on flat metals, two more layers with a finer k-mesh and more vacuum changed barriers by a mean of 0.01 eV (2% of their mean size) and at most 0.03 eV, and adsorption energies by a mean of 0.04 eV (1% or less of their mean size) and at most 0.14 eV. In 1 case the larger cell gave no barrier. In one more the two cells' lowest sites were unlike structures, 2.8 eV apart.", "In 11 random cases on flat metals, a wider cell changed barriers by a mean of 0.01 eV (3% of their mean size) and at most 0.07 eV, and adsorption energies by a mean of 0.04 eV (1% of their mean size) and at most 0.11 eV. In one more the two cells' lowest sites were unlike structures, 1.1 eV apart."], "meanings": "An adsorption energy is from the clean slab and the free atom, and is negative where the atom binds. A barrier for hopping is the highest saddle on the lowest route that was found from the adatom's lowest site to a copy of it, less that site's energy. A structure counts as rearranged, and not as a site, if an atom of the slab has left its place, or if the adatom lies over 2 Å below where it would touch the slab from above (by covalent radii). In an exchange the adatom takes a surface atom's place, and that atom becomes the adatom. Its barrier also counts from the lowest site.", "energies_eV": {"barrier for hopping, in the easiest direction": {"r²SCAN+rVV10": 0.492, "PBEsol": 0.552, "RPBE": 0.416}, "barrier for exchange with a surface atom": {"r²SCAN+rVV10": 1.038, "PBEsol": 1.056, "RPBE": 0.854}, "adsorption energy": {"r²SCAN+rVV10": -3.911, "PBEsol": -4.717, "RPBE": -3.299}, "energy after an exchange, from the adatom's lowest site": {"r²SCAN+rVV10": -0.92}}, "agreement_between_methods": ["The barrier for hopping spans 0.136 eV among these 3 methods, or 28% of their mean size.", "The adsorption energy spans 1.418 eV among these 3 methods, or 36% of their mean size.", "Of the easiest hop and exchange, the easiest hop is lower in r²SCAN+rVV10, PBEsol and RPBE.", "They agree on the sign of each energy that more than one of them gives."], "rates_per_second": {"about": "At 25, 100, 250 and 400 °C, for crossing one copy of that saddle from the site that its barrier counts from, by transition-state theory with no tunnelling or recrossing. Every method takes r²SCAN+rVV10's prefactors, which treat the adatom alone, on a held slab, as a quantum harmonic oscillator. The prefactors haven't been checked against measurements, and an error of 0.1 eV in a barrier changes a rate 49-fold at 25 °C and 5.6-fold at 400 °C.", "hopping, in the easiest direction": {"prefactor": "2.4e12, 2.3e12, 2.3e12, 2.3e12 (from vibrations of 2.8, 2.8 and 5.2 THz at the site, and 3.5 and 5.2 THz across the saddle)", "r²SCAN+rVV10": "1.1e4, 5.3e5, 4.3e7, 4.9e8", "PBEsol": "1.1e3, 8.2e4, 1.1e7, 1.7e8", "RPBE": "2.2e5, 5.6e6, 2.3e8, 1.8e9", "fastest_over_slowest": "2.0e2, 69, 20, 10"}, "exchange with a surface atom": {"prefactor": "2.4e12, 2.3e12, 2.3e12, 2.3e12 (assumed to be that for hopping in the easiest direction, so these rates may be tenfold off or more)", "r²SCAN+rVV10": "6.7e-6, 2.2e-2, 2.3e2, 4.0e4", "PBEsol": "3.3e-6, 1.3e-2, 1.6e2, 2.9e4", "RPBE": "8.6e-3, 6.9e0, 1.4e4, 9.5e5", "fastest_over_slowest": "2.6e3, 5.3e2, 88, 33"}}, "routes_in_r²SCAN+rVV10": {"barrier for hopping, in the easiest direction": "Routes of this height span the whole plane. On the corrected potential one of them has 2 moves, of 2.9 and 2.9 Å, and advances by (-5.0, 0.0) Å.", "barrier for exchange with a surface atom": "On the corrected potential the Cu atom that is pushed out ends 3.2 Å from where the adatom was."}, "sites_and_saddles_in_r²SCAN+rVV10": {"lowest site": {"place": "an fcc hollow (above no atom of the second layer)", "nearest_neighbours_A": "3 Cu at 2.46, 3 Sn at 2.97", "height_over_the_clean_slab's_outermost_atom_A": 1.15, "most_displaced_atom_of_the_slab": "Sn, by 0.26 Å", "adatom's_Bader_charge_e": -0.06, "adatom's_Hirshfeld_moment_muB": 2.03, "cell's_moment_muB": 1.97, "change_in_the_work_function_eV": -0.34, "atoms_around_the_adatom_A": "Ru 0.00 0.00 0.00; Cu 0.00 1.52 -1.94; Cu -1.31 -0.76 -1.94; Cu 1.31 -0.76 -1.94; Sn -2.45 1.42 -0.90; Sn 0.00 -2.83 -0.90; Sn 2.45 1.42 -0.90; Cu 1.28 0.74 -3.89; Cu -1.28 0.74 -3.89; Cu 0.00 -1.48 -3.89"}, "saddle of the hop": {"energy_over_the_lowest_site_eV": 0.492, "place": "the site atop an atom", "nearest_neighbours_A": "1 Cu at 2.31, 2 Sn at 2.71", "height_over_the_clean_slab's_outermost_atom_A": 1.28, "most_displaced_atom_of_the_slab": "Cu, by 0.35 Å", "adatom's_Bader_charge_e": -0.05, "adatom's_Hirshfeld_moment_muB": 2.09, "cell's_moment_muB": 2.36, "change_in_the_work_function_eV": -0.35, "adatom's_rough_share_of_the_motion_along_the_path": 0.91, "atoms_around_the_adatom_A": "Ru 0.00 0.00 0.00; Cu 0.00 0.00 -2.31; Sn 1.25 -2.20 -0.97; Sn -1.28 2.19 -0.97; Cu 1.20 2.14 -1.88; Cu 2.46 -0.04 -1.88; Cu -1.22 -2.14 -1.88; Cu -2.47 0.01 -1.88"}, "saddle of the exchange": {"energy_over_the_lowest_site_eV": 1.038, "nearest_neighbours_A": "1 Cu at 2.41, 1 Cu at 2.42, 1 Cu at 2.45, 1 Sn at 2.90, 1 Sn at 2.96, 1 Sn at 2.97", "height_over_the_clean_slab's_outermost_atom_A": 1.05, "most_displaced_atom_of_the_slab": "Cu, by 1.74 Å, with its neighbours 1 Cu at 2.36, 1 Cu at 2.37, 1 Ru at 2.45, 2 Sn at 2.66 Å", "adatom's_Bader_charge_e": -0.08, "adatom's_Hirshfeld_moment_muB": 1.96, "cell's_moment_muB": 2.0, "change_in_the_work_function_eV": -0.27, "adatom's_rough_share_of_the_motion_along_the_path": 0.35, "atoms_around_the_adatom_A": "Ru 0.00 0.00 0.00; Cu 1.33 -0.72 -1.88; Cu 0.02 1.54 -1.87; Cu -2.13 -1.19 -0.26; Sn -0.07 -2.73 -0.97; Sn -2.44 1.35 -0.99; Sn 2.46 1.45 -0.81; Cu -0.06 -1.45 -3.73; Cu -1.31 0.72 -3.73; Cu 1.24 0.75 -3.81; Cu 2.48 -2.91 -1.71; Cu 3.75 -0.70 -1.73"}, "end of the exchange": {"energy_over_the_lowest_site_eV": -0.92, "place": "in the place of the atom that it pushed out", "nearest_neighbours_A": "1 Cu at 2.51, 1 Cu at 2.53, 4 Cu at 2.56, 2 Cu at 2.59, 2 Sn at 2.61", "height_over_the_clean_slab's_outermost_atom_A": -0.63, "most_displaced_atom_of_the_slab": "Cu, by 2.56 Å, with its neighbours 2 Cu at 2.37, 1 Ru at 2.51, 1 Sn at 2.77 Å", "adatom's_Bader_charge_e": -0.4, "adatom's_Hirshfeld_moment_muB": 0.0, "change_in_the_work_function_eV": -0.31, "atoms_around_the_adatom_A": "Ru 0.00 0.00 0.00; Cu -1.49 -0.86 1.82; Cu -1.23 -0.71 -2.10; Cu 2.56 0.02 -0.03; Cu 1.30 -0.73 -2.08; Cu 1.30 2.21 -0.03; Cu 0.02 1.49 -2.08; Cu -1.28 -2.25 -0.09; Cu -2.59 0.01 -0.09; Sn 1.29 -2.16 0.72; Sn -1.22 2.20 0.72; Cu 0.04 -2.88 -2.06; Cu -2.47 1.48 -2.07; Cu 2.55 1.48 -2.06"}, "other site 1": {"energy_over_the_lowest_site_eV": 0.063, "place": "an hcp hollow (above an atom of the second layer)", "nearest_neighbours_A": "3 Cu at 2.47, 1 Sn at 2.98, 2 Sn at 2.99", "height_over_the_clean_slab's_outermost_atom_A": 1.18, "most_displaced_atom_of_the_slab": "Sn, by 0.26 Å", "adatom's_Bader_charge_e": -0.04, "adatom's_Hirshfeld_moment_muB": 2.08, "cell's_moment_muB": 2.09, "change_in_the_work_function_eV": -0.34, "atoms_around_the_adatom_A": "Ru 0.00 0.00 0.00; Cu 1.31 0.75 -1.96; Cu 0.00 -1.51 -1.96; Cu -1.31 0.75 -1.96; Sn 2.45 -1.42 -0.93; Sn 0.00 2.84 -0.93; Sn -2.46 -1.42 -0.93; Cu 0.00 0.00 -3.94"}}, "clean_surface": {"work_function_eV": {"r²SCAN+rVV10": 4.6, "PBEsol": 4.52, "RPBE": 4.28}}, "free_atom": {"moment_muB": {"r²SCAN+rVV10": 4.0, "PBEsol": 4.0, "RPBE": 4.0}}, "notes_on_the_results": {"doubts": ["The methods give the adatom unlike spins at its lowest site, with 2.0 μB in r²SCAN+rVV10, 0.0 μB in PBEsol and 1.2 μB in RPBE."]}, "run_times": ["r²SCAN+rVV10 relaxation of a bulk metal in the DFT code (1 atoms): 8 s on 8 vCPUs (AMD EPYC).", "r²SCAN+rVV10 relaxation of a clean slab (64 atoms): 267 s on 16 vCPUs (AMD EPYC).", "search for sites and paths on the learned potential PET-MAD-S v1.6.0 (65 atoms): 373 s on 8 vCPUs (AMD EPYC).", "r²SCAN+rVV10 single points that steer the search in the DFT code, 9 runs (65 atoms): 100 to 185 s each on 16 vCPUs (AMD EPYC).", "search for sites and paths on the learned potential PET-MAD-S v1.6.0, corrected to the DFT points so far, 3 runs (65 atoms): 279 to 468 s each on 8 vCPUs (AMD EPYC, Intel Xeon).", "r²SCAN+rVV10 points that settle a minimum, and its search for lower states, in the DFT code, 3 runs (65 atoms): 270 to 426 s each on 16 vCPUs (AMD EPYC).", "r²SCAN+rVV10 points that settle a saddle, and its search for lower states, in the DFT code, 2 runs (65 atoms): 487 to 798 s each on 16 vCPUs (AMD EPYC, Intel Xeon).", "r²SCAN+rVV10 single point of a clean slab, with the search for lower states, in the DFT code (64 atoms): 237 s on 16 vCPUs (AMD EPYC).", "r²SCAN+rVV10 states of a free atom in the DFT code (1 atoms): 40 s on 8 vCPUs (AMD EPYC).", "r²SCAN+rVV10 single points for the adatom's vibrations in the DFT code, 2 runs (65 atoms): 365 to 482 s each on 16 vCPUs (AMD EPYC, Intel Xeon).", "PBEsol relaxation of a bulk metal in the DFT code (1 atoms): 7 s on 8 vCPUs (AMD EPYC).", "PBEsol relaxation of a clean slab, 2 runs (64 atoms): 16 to 170 s each on 16 vCPUs (AMD EPYC).", "PBEsol single point of a clean slab, with the search for lower states, in the DFT code (64 atoms): 153 s on 16 vCPUs (AMD EPYC).", "PBEsol states of a free atom in the DFT code (1 atoms): 14 s on 8 vCPUs (AMD EPYC).", "PBEsol points that settle a minimum, and its search for lower states, in the DFT code, 2 runs (65 atoms): 390 to 417 s each on 16 vCPUs (AMD EPYC).", "PBEsol points that settle a saddle, and its search for lower states, in the DFT code, 2 runs (65 atoms): 255 to 466 s each on 16 vCPUs (AMD EPYC).", "RPBE relaxation of a bulk metal in the DFT code (1 atoms): 6 s on 8 vCPUs (AMD EPYC).", "RPBE relaxation of a clean slab, 2 runs (64 atoms): 17 to 249 s each on 16 vCPUs (AMD EPYC, Intel Xeon).", "RPBE single point of a clean slab, with the search for lower states, in the DFT code (64 atoms): 144 s on 16 vCPUs (AMD EPYC).", "RPBE states of a free atom in the DFT code (1 atoms): 16 s on 8 vCPUs (AMD EPYC).", "RPBE points that settle a minimum, and its search for lower states, in the DFT code, 2 runs (65 atoms): 353 to 845 s each on 16 vCPUs (AMD EPYC, Intel Xeon).", "RPBE points that settle a saddle, and its search for lower states, in the DFT code, 2 runs (65 atoms): 292 to 374 s each on 16 vCPUs (AMD EPYC)."]}